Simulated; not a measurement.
{"what": "the N 1s, Si 2p, Ti 2p and O 1s XPS lines at a defect", "defect": "N in place of O", "place": "1.9 Å from the electrode's outer plane at interface 1", "stack": "amorphous SiO₂ between TiN(001) electrodes with 1.7 more O per nm²", "series": ["XPS lines: Impurities in place of O at interface 1, in a stack of amorphous SiO₂ between TiN(001) electrodes with 1.7 more O per nm², by the element", "XPS lines: N in place of O at the interface, for amorphous SiO₂ between electrodes, by the electrode"], "model": "The clean cell has 266 atoms and an area of 116 Å², with sides of 10.8 and 10.8 Å. It repeats the electrode and the oxide with no vacuum, so it's a shorted capacitor with two interfaces, whose outer planes of metal are 20.8 Å apart. The electrode is 5 atomic planes of rock-salt TiN(001). It has r²SCAN's lattice. The oxide has 2 O atoms beyond its formula for each interface. The learned potential PET-MAD melted the oxide and cooled it over 19 ps to its bulk's density, with springs that kept the electrode whole, the silica fully bonded and the layers from mixing. r²SCAN took the lowest of 2 such stacks, tried 14 local disturbances on it (none of the last round lowered it by over 0.06 eV), and relaxed its atoms and period. It is one model, and a real interface has many structures. A barrier comes from a straight line through the oxide's inner potentials, extended towards the metal, though in a glass they can bend. ", "method": "XPS binding energies by ΔSCF in VASP 6.6.1, with plane waves to 420 eV and PAW potentials, in the meta-GGA r²SCAN, the meta-GGA LAK and the GGA PBEsol, each self-consistent. A binding energy is the total energy with one core electron taken from one atom, less the ground state's, with the atoms held. The valence electrons relax about the hole. The hole is spherical and has no spin, and the other core electrons are frozen, so there are no multiplets, spin–orbit splittings, satellites or widths. The structures were relaxed beforehand in our DFT code's r²SCAN. The runs have the one k-point (¼, ¼, 0), 0.2 eV of Gaussian smearing and no spin. The electron goes to the Fermi level, so the cell stays neutral. The hole's periodic images are removed by this study's own model of a Gaussian charge between grounded plates, with the oxide's calculated optical permittivity. The metal's electrons screen the hole, partly on its own atom, whose gain is counted in the bands within about 1 eV of the Fermi level. Holes are made only in the metal and within about 5.5 Å of it, since in so small a cell a further one and its images can pull the oxide's conduction band down to the Fermi level. The defect has the lowest form that a search found near its site, from starts that were built by rule or proposed by learned potentials. It's named as it was built, and its bonds show what it became. Only a few of the added and near atoms have a hole. Most near ones were picked for a bond to an added atom or for the largest change of their potential in our DFT code, so they aren't typical. The Fermi level sets its charge. Its own images are removed by that model too, with the static permittivity and a charge that is fitted to the far atoms' levels. The PAW files are N, O, Si_GW and Ti_sv. Where mixing didn't settle, a run went on by direct minimisation, and any error from FEXCP is that first try's.", "known_errors": "Against measurements, this study's HSE06 values (r²SCAN's at metals) were off on average by 0.32 eV (28.4%) in 55 shifts of atoms at interfaces or defects (with the right sign in 50 of the 51 of 0.3 eV or more), 0.33 eV (12.1%) in 16 shifts between layers (with the right sign in 16 of the 16 of 0.3 eV or more) and 0.42 eV (42% of a typical shift of 1 eV) in 38 lines counted from another element's or from a metal's Fermi level. Our marks are 25% with nine right signs in ten for each of the first two groups, and 0.5 eV for the third. By those, the first misses. Without GeO₂'s values, whose miss led us to change Ge's PAW file, the first group was 0.29 eV (26.6%) off, and the first misses. 49 more measured values have no calculated one. A measured peak's assignment to a bonding is itself often inferred, and some were measured on another shell, as Ga's and Ge's 3d. Of the shifts in the first two groups, Si's 36 were 0.20 eV (10.8%) off; O's 12 were 0.50 eV (32.1%) off. As a test of the frozen core, HSE06's shifts between gas molecules were set against all-electron ΔSCF in PySCF: N 1s was, on average over 5 shifts, 0.07 eV (2%) off; Si 2p was, on average over 5 shifts, 0.26 eV (12%) too large; Ti 2p was, in one shift, 0.29 eV (7%) too large; O 1s was, on average over 15 shifts, 0.02 eV (1%) off. The oxide's binding energies include this model's interface dipole, and are probably too high: against 18 measurements, such stacks' barriers for electrons in our DFT code's HSE06 were 0.8 eV off on average (25%) with oxidised interfaces and 1.3 eV (42%) with stoichiometric ones, mostly too low. In r²SCAN, in two stacks on Ru, a 4 × 4 mesh of k-points lowered the metal's line by 0.12 to 0.13 eV, which can be most of a metal atom's shift, and six of the oxide's by up to 0.06 eV (6% of a shift of 1 eV). In four stacks, twice the area moved eight of the oxide's lines by −0.07 to +0.12 eV. It raised most those whose hole draws part of an electron into the oxide, as happens where the barrier is low. ", "conventions": "A shift is positive where the binding energy is higher, and counts from a layer's mean line in the clean stack: N 1s and Ti 2p from that of the electrode and Si 2p and O 1s from that of the amorphous SiO₂. A mean line is that of the layer's regular inner atoms, with their mean initial state and the mean screening of up to three of them. In the oxide they are those 3 to 5.5 Å from the metal, which screens them more than it would a thick film, and so unevenly that this zero is uncertain by a few tenths of an eV. A shift's initial-state part is that of the core's Kohn–Sham level in the ground state, and its final-state part is the rest, which comes from how the hole is screened. Each binding energy is calculated as a difference from the same line in a gas, and put on an absolute scale by the measured N 1s at 405.56 eV in NH₃ (as given in Huang, J. Chem. Theory Comput., 20, 7990, 2024), Si 2p at 107.3 eV in SiH₄ (as given in Ozaki, arXiv:1607.05544, 2016), Ti 2p₃/₂ at 465.4 eV in TiCl₄ (as given in Kahk, Faraday Discuss., 236, 364, 2022) and O 1s at 539.9 eV in H₂O (as given in Huang, J. Chem. Theory Comput., 20, 7990, 2024). A shift uses no measured value. Bader charges are our DFT code's, in r²SCAN, without the hole. Atoms keep their numbers in the clean stack. A depth counts from the plane that divides two layers, which an interface's own atoms can lie on either side of. Added atoms follow the last. A change is an atom's binding energy with the defect, less its own in the clean stack. Places in Å count from the defect's centre, with z across the layers.", "mean_lines_of_the_clean_stack": [{"line": "Ti 2p", "layer": "electrode", "inner_atoms": 13, "of_which_a_hole_counts_in_the_mean": 1, "shift_eV": "the zero", "Ti 2p₃/₂ binding energy from the Fermi level, eV": {"r²SCAN": 455.09, "LAK": 454.97, "PBEsol": 455.55}, "standard_deviation_of_their_initial_state_shifts_in_PBEsol_eV": 0.05}, {"line": "N 1s", "layer": "electrode", "inner_atoms": 13, "of_which_a_hole_counts_in_the_mean": 1, "shift_eV": "the zero", "N 1s binding energy from the Fermi level, eV": {"r²SCAN": 397.22, "LAK": 397.17, "PBEsol": 397.44}, "standard_deviation_of_their_initial_state_shifts_in_PBEsol_eV": 0.04}, {"line": "Si 2p", "layer": "amorphous SiO₂", "inner_atoms": 13, "of_which_a_hole_counts_in_the_mean": 3, "shift_eV": "the zero", "Si 2p binding energy from the Fermi level, eV": {"r²SCAN": 103.73, "LAK": 103.95, "PBEsol": 103.39}, "standard_deviation_of_their_initial_state_shifts_in_PBEsol_eV": 0.28, "part of the line that is screening by the other layers, in the continuum model, eV": -0.71}, {"line": "O 1s", "layer": "amorphous SiO₂", "inner_atoms": 26, "of_which_a_hole_counts_in_the_mean": 3, "shift_eV": "the zero", "O 1s binding energy from the Fermi level, eV": {"r²SCAN": 532.74, "LAK": 532.86, "PBEsol": 532.63}, "standard_deviation_of_their_initial_state_shifts_in_PBEsol_eV": 0.2, "part of the line that is screening by the other layers, in the continuum model, eV": -0.71}], "the_same_atoms_in_the_clean_stack": [{"atom": "Si259", "place": "2.1 Å into the amorphous SiO₂ from the electrode's outer plane at interface 1", "bonds_angstrom": {"O142": 1.614, "O241": 1.643, "O236": 1.677, "N112": 1.713}, "bader_charge": 3.28, "Si 2p shift, eV": {"r²SCAN": -0.54, "LAK": -0.55, "PBEsol": -0.49}, "parts_of_PBEsol's_shift_eV": {"initial_state": 0.24, "final_state": -0.73}, "Si 2p binding energy from the Fermi level, eV": {"r²SCAN": 103.19, "LAK": 103.39, "PBEsol": 102.9}, "its_gain_of_electrons_with_the_hole_in_r²SCAN": 0.06}, {"atom": "Ti116", "place": "in the electrode's outer plane at interface 1", "bonds_angstrom": {"N82": 2.017, "N122": 2.024, "N106": 2.089, "N111": 2.115, "O241": 2.147, "N112": 2.369}, "bader_charge": 1.88, "Ti 2p shift, eV": {"r²SCAN": 0.06, "LAK": 0.08, "PBEsol": 0.01}, "parts_of_PBEsol's_shift_eV": {"initial_state": 0.02, "final_state": -0.01}, "Ti 2p₃/₂ binding energy from the Fermi level, eV": {"r²SCAN": 455.16, "LAK": 455.05, "PBEsol": 455.56}}, {"atom": "O249", "place": "4.3 Å into the amorphous SiO₂ from the electrode's outer plane at interface 1", "bonds_angstrom": {"Si253": 1.627, "Si185": 1.638}, "bond_angles_degrees": [128], "bader_charge": -1.67, "O 1s shift, eV": {"r²SCAN": 0.26, "LAK": 0.26, "PBEsol": 0.28}, "parts_of_PBEsol's_shift_eV": {"initial_state": 0.23, "final_state": 0.05}, "O 1s binding energy from the Fermi level, eV": {"r²SCAN": 533.0, "LAK": 533.11, "PBEsol": 532.9}, "its_gain_of_electrons_with_the_hole_in_r²SCAN": 0.0}], "with_the_defect": [{"place": "1.9 Å into the amorphous SiO₂ from the electrode's outer plane at interface 1", "new_bonds_angstrom": {"Ti116–N267": 1.98, "Si185–N267": 1.67, "Si259–N267": 1.64}, "atoms_with_a_hole": [{"atom": "N267", "which": "added", "place": "1.9 Å into the amorphous SiO₂ from the electrode's outer plane at interface 1", "bonds_angstrom": {"Si259": 1.644, "Si185": 1.665, "Ti116": 1.98}, "bond_angles_degrees": [99, 113, 147], "bader_charge": -2.2, "N 1s shift, eV": {"r²SCAN": -1.01, "LAK": -0.94, "PBEsol": -1.08}, "parts_of_PBEsol's_shift_eV": {"initial_state": -2.1, "final_state": 1.02}, "N 1s binding energy from the Fermi level, eV": {"r²SCAN": 396.22, "LAK": 396.23, "PBEsol": 396.36}, "its_gain_of_electrons_with_the_hole_in_r²SCAN": -0.01}, {"atom": "Si259", "which": "bonded to the added N", "place": "2.1 Å into the amorphous SiO₂ from the electrode's outer plane at interface 1", "bonds_angstrom": {"O142": 1.627, "N267": 1.644, "O236": 1.702, "N112": 1.759}, "bader_charge": 3.25, "Si 2p shift, eV": {"r²SCAN": -1.55, "LAK": -1.6, "PBEsol": -1.44}, "parts_of_PBEsol's_shift_eV": {"initial_state": -0.57, "final_state": -0.87}, "Si 2p binding energy from the Fermi level, eV": {"r²SCAN": 102.17, "LAK": 102.35, "PBEsol": 101.95}, "its_gain_of_electrons_with_the_hole_in_r²SCAN": 0.05, "change_eV": {"r²SCAN": -1.01, "LAK": -1.05, "PBEsol": -0.95}, "parts_of_PBEsol's_change_eV": {"initial_state": -0.81, "final_state": -0.14}}, {"atom": "Ti116", "which": "bonded to the added N", "place": "in the electrode's outer plane at interface 1", "bonds_angstrom": {"N267": 1.98, "N122": 2.027, "N106": 2.086, "N82": 2.108, "N111": 2.149, "N112": 2.366}, "bader_charge": 1.95, "Ti 2p shift, eV": {"r²SCAN": 0.25, "LAK": 0.29, "PBEsol": 0.14}, "parts_of_PBEsol's_shift_eV": {"initial_state": 0.05, "final_state": 0.09}, "Ti 2p₃/₂ binding energy from the Fermi level, eV": {"r²SCAN": 455.35, "LAK": 455.26, "PBEsol": 455.69}, "change_eV": {"r²SCAN": 0.19, "LAK": 0.21, "PBEsol": 0.13}, "parts_of_PBEsol's_change_eV": {"initial_state": 0.02, "final_state": 0.11}}, {"atom": "O249", "which": "2.8 Å from the defect's centre", "place": "4.3 Å into the amorphous SiO₂ from the electrode's outer plane at interface 1", "bonds_angstrom": {"Si253": 1.621, "Si185": 1.652}, "bond_angles_degrees": [127], "bader_charge": -1.67, "O 1s shift, eV": {"r²SCAN": -0.25, "LAK": -0.28, "PBEsol": -0.19}, "parts_of_PBEsol's_shift_eV": {"initial_state": -0.13, "final_state": -0.06}, "O 1s binding energy from the Fermi level, eV": {"r²SCAN": 532.49, "LAK": 532.58, "PBEsol": 532.44}, "its_gain_of_electrons_with_the_hole_in_r²SCAN": 0.0, "change_eV": {"r²SCAN": -0.51, "LAK": -0.53, "PBEsol": -0.47}, "parts_of_PBEsol's_change_eV": {"initial_state": -0.36, "final_state": -0.11}}], "near_atoms_angstrom": {"N267": [0.0, 0.0, 0.0], "Si259": [-1.5, -0.66, 0.12], "Si185": [1.45, 0.32, 0.76], "Ti116": [0.1, 0.17, -1.97], "O171": [1.57, 2.0, 0.42], "N112": [-2.15, -0.37, -1.49], "O142": [-2.18, -0.13, 1.5], "O176": [2.55, -0.7, 0.12], "O249": [1.42, 0.15, 2.4], "O236": [-1.48, -2.36, 0.2], "N111": [0.46, -1.95, -2.0], "O138": [-0.57, 2.16, 1.94], "O202": [0.23, -2.09, 2.11], "N122": [2.08, 0.6, -2.06], "N106": [-0.42, 2.19, -2.04], "Si239": [-2.05, 1.5, 1.68], "Si216": [0.4, 3.06, 1.0]}, "PBEsol's initial-state changes of the near atoms' lines, with no hole, eV": {"Si259 2p": -0.81, "Si185 2p": -0.73, "Ti116 2p": 0.02, "O171 1s": -0.32, "N112 1s": -0.07, "O142 1s": -0.34, "O176 1s": 0.01, "O249 1s": -0.36, "O236 1s": -0.27, "N111 1s": -0.09, "O138 1s": -0.17, "O202 1s": -0.2, "N122 1s": -0.05, "N106 1s": -0.08, "Si239 2p": -0.11, "Si216 2p": -0.14}}], "agreement_of_the_functionals_on_the_changes": {"margin": 0.1, "all methods": {"on_each_atom's_sign": {"agree": 3, "disagree": 0}, "on_each_pair's_order": {"agree": 3, "disagree": 0}}, "LAK against r²SCAN": {"on_each_atom's_sign": {"agree": 3, "disagree": 0}, "on_each_pair's_order": {"agree": 3, "disagree": 0}, "mean_difference": -0.0133, "mean_absolute_difference_as_percent_of_the_mean_size": 4.7, "mean_absolute_difference_in_changes_between_atoms_as_percent_of_their_mean_size": 5.0}, "PBEsol against r²SCAN": {"on_each_atom's_sign": {"agree": 3, "disagree": 0}, "on_each_pair's_order": {"agree": 3, "disagree": 0}, "mean_difference": 0.0133, "mean_absolute_difference_as_percent_of_the_mean_size": 9.4, "mean_absolute_difference_in_changes_between_atoms_as_percent_of_their_mean_size": 10.0}}, "median minutes for one hole on 32 CPUs, with each functional starting from the last one's orbitals": {"PBEsol": 11.1, "r²SCAN": 5.7, "LAK": 5.3}, "run_times": ["single points of the ground state in VASP, in PBEsol, then r²SCAN, then LAK, 2 runs (266 atoms): 1,245 to 2,598 s each on 32 vCPUs (AMD EPYC).", "single points with a core hole in VASP, in PBEsol, then r²SCAN, then LAK, 15 runs (266 atoms): 1,004 to 2,036 s each on 32 vCPUs (AMD EPYC, Intel Xeon)."]}